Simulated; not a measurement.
{"formula": "Ta3Mn2Ru", "space_group": "P4/mmm", "property": "plasma frequency and Fermi velocity", "method": {"name": "r²SCAN", "program": "The DFT code and BoltzTraP2 26.3.1", "known_error": "In our tests on 28 metals, its plasma frequencies missed the measured ones by 13% in the median and were mostly too high, most of all in the magnets Fe and FeSn, at 1.7 and 2.6 times the measured."}, "notes": ["BoltzTraP2 interpolated the bands from 216 irreducible k-points. The sums over the Fermi surface are at 300 K, without spin–orbit coupling. The plasma frequency is Drude's, unscreened. All electrons are taken to have one mean free path λ, which isn't calculated. Correlations that make electrons heavier are left out."], "structure": {"cell": {"a": 3.077, "c": 9.278}, "sites": [["Ta", "1a", 0, 0, 0], ["Ta", "2g", 0, 0, 0.3231], ["Mn", "2h", 0.5, 0.5, 0.1655], ["Ru", "1d", 0.5, 0.5, 0.5]], "relaxed_in": "r²SCAN", "starting_structure": "a calculated one from the Alexandria database"}, "values": {"plasma_frequency_eV": 3.97, "rms_fermi_velocity_1e5_m_per_s": 5.06, "resistivity_times_mean_free_path_1e-16_ohm_m2": 16.9, "lowest_plasma_frequency_eV": 3.19, "highest_plasma_frequency_eV": 4.31, "resistivity_times_mean_free_path_along_best_axis_1e-16_ohm_m2": 14.7, "resistivity_times_mean_free_path_along_worst_axis_1e-16_ohm_m2": 24.1}, "ground_state": {"method": "r²SCAN", "program": "dft", "energy_above_hull_meV_per_atom": 10, "magnetic_order": "none"}, "notes_on_the_results": {"notes": ["The plasma frequency is 4.31 eV in the ab plane and 3.19 along c, with a root mean square of 3.97. On their own k-mesh, these sums have 0.35 states per eV and atom at the Fermi level.", "The resistivity times λ is 14.7 × 10⁻¹⁶ Ω m² in the ab plane and 24.1 along c, with a harmonic mean of 16.9."]}, "run_times": {"this_property": ["r²SCAN single point with band energies, 3 runs (6 atoms, 486 k-points): from 12 s (bands at 98 k-points) to 21 s (bands at 320 k-points) on 4 vCPUs (AMD EPYC), summing to 49 s.", "BoltzTraP2, band interpolation and Boltzmann transport, 2 runs (6 atoms, 6 bands): 4 s (98 irreducible k-points) and 4 s (216 irreducible k-points) on 4 vCPUs (AMD EPYC).", "Together these used 3.8 vCPU-minutes."]}}